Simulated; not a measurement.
{"formula": "SrAg3Zn2", "space_group": "Cmcm", "property": "electric field gradients and quadrupole couplings", "method": {"name": "r²SCAN", "program": "dft", "known_error": "In our tests on 74 crystals, 83 quadrupole couplings of various elements lay typically 10% from the measured ones, and within 25% four times in five, though small ones can be far off."}, "notes": ["The gradients are for atoms at rest. Vzz is the tensor's principal value of largest size. A coupling is the size of eQVzz/h, for the isotope's tabulated quadrupole moment Q (Stone, IAEA, INDC(NDS)-0833, 2021). A site's number counts its element's sites in the structure's order."], "caution": "Some of these results are doubtful; see the notes after them.", "values": {"sites": {"Sr": {"Vzz_1e21_V_per_m2": 3.23, "asymmetry": 0.72, "isotope": "87Sr", "quadrupole_coupling_size_MHz": 23.8, "highest_NQR_line_MHz": 3.8}, "Ag1": {"Vzz_1e21_V_per_m2": 6.2, "asymmetry": 0.83}, "Ag2": {"Vzz_1e21_V_per_m2": 7.93, "asymmetry": 0.91}, "Zn": {"Vzz_1e21_V_per_m2": 1.49, "asymmetry": 0.95, "Vzz_axis": "along a", "isotope": "67Zn", "quadrupole_coupling_size_MHz": 4.41, "highest_NQR_line_MHz": 1.18}}}, "structure": {"cell": {"a": 10.567, "b": 8.979, "c": 5.291}, "sites": [["Sr", "4c", 0, 0.1816, 0.25], ["Ag", "4c", 0, 0.5577, 0.25], ["Ag", "8g", 0.1916, 0.769, 0.25], ["Zn", "8e", 0.2785, 0, 0]], "relaxed_in": "r²SCAN", "starting_structure": "a calculated one from the Alexandria database"}, "ground_state": {"method": "r²SCAN", "program": "dft", "energy_above_hull_meV_per_atom": 10, "magnetic_order": "none"}, "notes_on_the_results": {"notes": ["At Sr, Ag1 and Ag2, a coarser mesh of k-points may change the gradient by up to a quarter, or by 0.04 × 10²¹ V/m² where it is small.", "Where the asymmetry is near 1, Vzz's sign and axis say little."]}, "run_times": {"this_property": ["r²SCAN single point with electric field gradients, 2 runs (12 atoms): 11 s (360 k-points) and 20 s (720 k-points) on 16 vCPUs (AMD EPYC)."]}}